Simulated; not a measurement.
{"formula": "AlTi4N3", "space_group": "P6_3/mmc", "property": "dilute substitutional solute", "of": {"solute": "Co"}, "method": {"name": "r²SCAN supercell, relaxed in a fixed cell and corrected for its strain", "program": "dft", "known_error": "In pure non-magnetic metals, plain r²SCAN missed 22 measured heats of solution by 0.13 eV on average and up to 0.5, 32 changes of volume by 0.6 Å³ and up to 3.8, with transition metals' the worst, and 18 bindings with a vacancy by 0.07 eV and up to 0.2, and all three heats at saturation were 0.3 to 0.7 eV too high; no compound was checked."}, "notes": ["One atom of Co took the place of one of Al or Ti or N in a supercell of 144 atoms that repeats every 8.9 Å, and the atoms were relaxed in the fixed cell. Each of five unlike sites was calculated.", "An element's sites are numbered in the order in which the structure lists them."], "caution": "Some of these results are doubtful; see the notes after them.", "structure": {"cell": {"a": 2.98, "c": 23.405}, "sites": [["Al", "2c", "1/3", "2/3", 0.25], ["Ti", "4e", 0, 0, 0.1544], ["Ti", "4f", "1/3", "2/3", 0.0539], ["N", "2a", 0, 0, 0], ["N", "4f", "1/3", "2/3", 0.6052]], "relaxed_in": "r²SCAN", "starting_structure": "a measured one from the Crystallography Open Database"}, "values": {"replaces": "Al", "heat_of_solution_from_its_element_eV": 0.87, "chemical_potential_of_the_replaced_atom_for_that_heat_from_its_element_eV": -0.69, "heat_of_solution_at_saturation_eV": 1.5, "change_of_volume_Å3_per_solute_atom": -1.7, "solute_moment_μB": 2.0}, "ground_state": {"method": "r²SCAN", "program": "dft", "energy_above_hull_meV_per_atom": 0, "magnetic_order": "none"}, "notes_on_the_results": {"notes": ["Those differ slightly, which adds to the error of any difference between the runs, and can by itself fail a check.", "Its heat of solution on Al is 0.87 eV, counted from ferromagnetic fcc Co (space group Fm-3m, lower in r²SCAN than its usual form). That is for the growth of the host that favours the solute most, with a chemical potential, counted from the element at 0 K, of −0.69 eV for Al, in equilibrium with solid Ti₆N₅ from Alexandria and solid Ti₂AlN from the Materials Project. The heat would be 2.05 eV on Ti1, 3.14 eV on Ti2, 3.25 eV on N2 and 3.57 eV on N1, in the growth that favours each. So those differences needn't be site preferences. The Co prefers the site of Al to that of Ti1 by 1.73 eV where the host is grown poorest in Al or N, and the site of Al to that of Ti1 by 0.90 eV where it is poorest in Ti. At saturation the heat on Al is 1.50 eV, with chemical potentials, counted from the elements at 0 K, of −0.62 eV for Co and −0.69 eV for Al, in equilibrium with solid Ti₆N₅ from Alexandria, solid Co₂TiAl from the Materials Project and solid Ti₂AlN from the Materials Project. That heat depends on how stable solid Ti₆N₅ really is, for which only a predicted structure was used. The higher the heat at saturation, the less dissolves. r²SCAN puts the magnetic metal Co too low in energy beside many of its compounds, so a heat that is counted from it may be some tenths of an eV too high, above all where the solute loses its moment.", "With the Co on Al, relaxing moves the nearest atoms: 6 Ti by 0.02 Å inwards; 6 Al by 0.07 Å inwards. The Co stays on the site, and as nearest neighbours has 6 Ti at 2.81 Å and 6 Al at 2.91 Å. By the cell's stress and the host's bulk modulus, each atom of Co would shrink the crystal by 1.7 Å³, or 15% of a mean atom's volume. The Co has a moment of 1.98 μB. A real solute's may fluctuate or be screened, which this calculation can't show, and its size and heat depend on it. The cell has a net moment of 2.62 μB, along the solute's.", "On Ti1 the Co would change the volume by −1.9 Å³, has a moment of 1.80 μB, and has 3 N at 2.18 Å. On Ti2 it would change the volume by −0.3 Å³, has a moment of 2.08 μB, and has 6 N at 2.16 Å. On N2 it would change the volume by +11.0 Å³, has next to no moment, and has 6 Ti at 2.13 to 2.39 Å. On N1 it would change the volume by +9.1 Å³, has next to no moment, and has 6 Ti at 2.21 Å.", "No site between the atoms was calculated. Each cell was relaxed again after the Co had been pushed 0.3 Å off its place, so that no symmetry could hold it. That gained no more than 0.02 eV. A lower form may still have been missed. Zero-point motion and the entropy of vibrations are left out.", "The remaining notes are on the crystal's structure and ground state.", "The ground state's bands, in r²SCAN, touch or overlap only slightly, and that functional can close a real gap."]}, "run_times": {"this_property": ["Choice of a supercell, 2 runs: 2 s each on 16 vCPUs (AMD EPYC).", "r²SCAN single point (16 atoms, 1,323 k-points): 15 s on 4 vCPUs (AMD EPYC 9R45).", "r²SCAN single point, 12 runs: from 10 s (16 atoms, 1,323 k-points) to 8.3 min (144 atoms, 147 k-points, spin-polarised) on 16 vCPUs (AMD EPYC), summing to 42 min.", "r²SCAN relaxation in a fixed cell, 21 runs (144 atoms, 18 k-points): from 56 s (4 steps) to 10 min (spin-polarised, 5 steps) on 16 vCPUs (AMD EPYC), summing to 77 min.", "r²SCAN relaxation in a fixed cell (144 atoms, 18 k-points, spin-polarised, 5 steps): 1.9 h on 16 vCPUs (AMD EPYC).", "Together these used 62 vCPU-hours.", "Its runs, timed or not, include those on the perfect crystal, but not any shared ones behind its elements' energies and its competing phases."]}}